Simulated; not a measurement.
{"formula": "SrAl2Te4", "space_group": "I422", "property": "Pockels effect", "method": {"name": "r²SCAN perturbation theory for χ⁽²⁾, the Raman tensors and the Born charges, and r²SCAN+rVV10 finite displacements for the vibrations at Γ, in a clamped cell at 0 K and at low optical frequency", "program": "The DFT code, with our own scripts for combining those by Veithen, Gonze and Ghosez's formula", "known_error": "In our tests on ten bulk crystals with gaps over 1.5 eV in r²SCAN, a main entry was typically 16% from the measured one and 0.6 to 1.3 times it, but three or four times off against films of AlN and GaN, and other entries were rougher."}, "notes": ["r is in Voigt's notation, with x, y and z along a, b and c. Symmetry gives the entries that aren't listed, and all change sign in the inverted crystal.", "Each largest value is over all polarisations of the light and directions of the field. The field's sense, which isn't given, is the one that makes r positive, and its parts' signs follow that.", "A field E changes the refractive index n by −n³rE/2.", "The values leave out spin–orbit coupling.", "The remaining notes are on the crystal's structure and ground state.", "The gap in r²SCAN+rVV10 is typically 20 to 30% too narrow, by our tests.", "With spin–orbit coupling a gap in r²SCAN+rVV10 is usually too narrow, so it needn't be nearer the real one than the gap without."], "caution": "The crystal's structure or ground state is in some doubt; see the notes after the results.", "structure": {"cell": {"a": 8.312, "c": 6.688}, "sites": [["Sr", "2a", 0, 0, 0], ["Al", "4c", 0, 0.5, 0], ["Te", "8j", 0.1727, 0.6727, 0.25]], "relaxed_in": "r²SCAN+rVV10", "starting_structure": "a calculated one from the Materials Project"}, "values": {"largest_r_pm_per_V": 0.11, "largest_n3r_pm_per_V": 1.97, "largest_n3r_over_the_permittivity_along_the_field_pm_per_V": 0.2, "of_the_largest_r": {"light_polarised": "at θ = 45° from z, at any φ", "field": "at θ = 90° from z and at the light's φ plus 90°", "electrons_part_pm_per_V": 0.0, "ions_part_pm_per_V": 0.11, "clamped_permittivity_along_the_field": 9.79, "vibrations_that_give_most": [{"frequency_cm-1": 81, "part_pm_per_V": 1.67, "kinetic_energy": "69% on Te and 22% on Sr"}, {"frequency_cm-1": 112, "part_pm_per_V": -1.22, "kinetic_energy": "57% on Te and 41% on Sr"}]}, "r_pm_per_V": {"r41": -0.11}, "electrons_parts_pm_per_V": {"r41": 0.0}, "ions_parts_pm_per_V": {"r41": -0.11}, "refractive_indices_for_light_polarised": {"across c": 2.472, "along c": 2.755}}, "ground_state": {"method": "r²SCAN+rVV10", "program": "dft", "energy_above_hull_meV_per_atom": 13, "magnetic_order": "none"}, "notes_on_the_results": {"notes": ["The electrons' response keeps r²SCAN's own gap, which is about 1.9 eV on its k-mesh, though a mesh can miss the band edges. The cell is clamped, as above its acoustic resonances, so the part that a piezoelectric strain adds is left out.", "An assumed error of 0.06 eV/Å² in the force constants could change the largest r by about 0.07 pm/V.", "The product n³r is largest for about the same light and field as r.", "The ratio of n³r to the clamped permittivity along the field is largest for about the same light and field as r.", "The remaining notes are on the crystal's structure and ground state.", "The crystal lies 13 meV per atom above another structure of this formula, one built by analogy with a form of BaAl₂Te₄, in space group P4/nbm."]}, "run_times": {"this_property": ["r²SCAN DFPT Raman tensors and χ⁽²⁾ with their ground state (7 atoms, 4×4×4 k-mesh, 6×6×6 k-mesh for the density and further k-points of its own for the field's response): 93 s on 16 vCPUs (Intel Xeon).", "r²SCAN+rVV10 finite-difference Γ-point phonons with their ground state (7 atoms, 4×4×4 k-mesh): 31 s on 16 vCPUs (Intel Xeon).", "r²SCAN DFPT permittivity and Born charges with their ground state (7 atoms, 4×4×4 k-mesh, further k-points of its own for the field's response): 40 s on 4 vCPUs (Intel Xeon).", "Together these used 36 vCPU-minutes."]}}